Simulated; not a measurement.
{"formula": "InIrO4", "space_group": "P2_1/c", "property": "phonon spectrum", "method": {"name": "harmonic phonons by finite displacements in r²SCAN", "program": "The DFT code for the forces and phonopy 4.13 for the interpolation, with our own scripts for the force constants and sums", "known_error": "In our tests on crystals that r²SCAN makes magnetic metals, the highest optical frequency at Γ, without any longitudinal shift, was typically 4% from the measured one and at worst 19% (12 crystals), but it gave a stable ferromagnet (hcp Co) a large imaginary mode in two programs."}, "notes": ["The force constants are from frozen waves at 8 distinct wavevectors, on a superlattice that is at least 9 Å across.", "The electrons are smeared by 0.15 eV, which weakens any anomaly that comes from the Fermi surface.", "On a superlattice under 10 Å across the displacements may be off by 5% or more, since it has few of the long waves on which they rest.", "The sums over the modes are given whether or not the crystal survives to each temperature, and leave out anharmonicity, thermal expansion, the electrons' part and the spins' part.", "The k-points can move a metal's low modes far: in our tests a denser mesh raised one by half in one metal, and made a large imaginary one real in another.", "The spectrum is that of this magnetic state, and weak moments that the real metal lacks could hide an instability.", "An instability that the Fermi surface causes between the calculated wavevectors could be missed, as could a weak one to a uniform strain.", "The Debye temperature is that of a Debye spectrum with the same mean frequency, and can lie far from the usual one, which rests on the sound waves.", "The dispersion's lines are in the reciprocal axes of the conventional cell, and run from Γ up to the wave that doubles the primitive cell. A point with * is interpolated, which is least sure for the lowest branches, and can make a real mode imaginary. On a superlattice under 10 Å across, a low mode with * can be off by half or more, as one was in our test of HfVGe.", "Wavevectors q are in the reciprocal axes of the conventional cell.", "The values leave out spin–orbit coupling.", "The remaining notes are on the crystal's structure and ground state.", "Without a U, r²SCAN can turn an insulating oxide or halide with moments into a metal.", "The magnetic orders were compared without spin–orbit coupling, which is strong on Ir, and can change which is lowest.", "r²SCAN can give a metal moments that are too large, or that the real one lacks, and can choose the wrong order."], "caution": "Some of these results are doubtful; see the notes after them.", "structure": {"cell": {"a": 5.741, "b": 4.683, "c": 5.545, "beta": 108.92}, "sites": [["In", "2a", 0, 0, 0], ["Ir", "2d", 0.5, 0, 0.5], ["O", "4e", 0.1693, 0.1601, 0.3713], ["O", "4e", 0.3709, 0.7104, 0.6739]], "relaxed_in": "r²SCAN", "starting_structure": "a calculated one from the Open Quantum Materials Database"}, "values": {"has_imaginary_modes": false, "highest_frequency_cm-1": 719, "optical_frequencies_at_gamma_cm-1": [100, 109, 128, 137, 143, 152, 216, 221, 244, 260, 264, 271, 276, 278, 342, 364, 368, 424, 435, 512, 519, 527, 528, 558, 603, 621, 623, 626, 666, 672, 675, 695, 715], "frequencies_at_zone_boundary_cm-1": {"q = (1/2, 1/2, 1/2)": [62, 62, 103, 103, 117, 117, 145, 145, 211, 211, 213, 213, 261, 261, 283, 283, 293, 293, 379, 379, 437, 437, 526, 526, 528, 528, 564, 564, 626, 626, 658, 658, 672, 672, 694, 694], "q = (1/2, 0, 0)": [78, 85, 94, 97, 138, 141, 157, 159, 184, 204, 209, 221, 233, 239, 256, 259, 314, 344, 354, 368, 434, 466, 503, 515, 517, 546, 554, 590, 610, 629, 633, 664, 684, 687, 693, 705], "q = (0, 1/2, 1/2)": [80, 80, 113, 113, 150, 150, 160, 160, 206, 206, 208, 208, 243, 243, 258, 258, 298, 298, 374, 374, 453, 453, 515, 515, 538, 538, 550, 550, 616, 616, 645, 645, 683, 683, 702, 702], "q = (0, 0, 1/2)": [83, 83, 108, 108, 152, 152, 179, 179, 194, 194, 202, 202, 227, 227, 280, 280, 299, 299, 365, 365, 465, 465, 487, 487, 544, 544, 566, 566, 624, 624, 644, 644, 674, 674, 709, 709], "q = (1/2, 1/2, 0)": [86, 86, 112, 112, 143, 143, 169, 169, 188, 188, 218, 218, 229, 229, 277, 277, 309, 309, 345, 345, 469, 469, 496, 496, 523, 523, 572, 572, 640, 640, 654, 654, 679, 679, 705, 705], "q = (0, 1/2, 0)": [94, 94, 110, 110, 134, 134, 164, 164, 174, 174, 227, 227, 251, 251, 264, 264, 294, 294, 352, 352, 459, 459, 504, 504, 519, 519, 571, 571, 637, 637, 640, 640, 694, 694, 707, 707], "q = (1/2, 0, 1/2)": [95, 95, 113, 113, 137, 137, 162, 162, 174, 174, 226, 226, 250, 250, 289, 289, 299, 299, 366, 366, 457, 457, 500, 500, 528, 528, 579, 579, 628, 628, 637, 637, 688, 688, 704, 704]}, "dispersion_cm-1": {"(ζ, 0, 0)": {"ζ = 0": [0, 0, 0, 100, 109, 128, 137, 143, 152, 216, 221, 244, 260, 264, 271, 276, 278, 342, 364, 368, 424, 435, 512, 519, 527, 528, 558, 603, 621, 623, 626, 666, 672, 675, 695, 715], "ζ = 1/4*": [43, 53, 96, 105, 107, 134, 146, 150, 161, 209, 214, 239, 245, 258, 263, 266, 297, 343, 360, 368, 429, 449, 506, 519, 523, 537, 557, 597, 613, 628, 631, 659, 679, 680, 697, 711], "ζ = 1/2": [78, 85, 94, 97, 138, 141, 157, 159, 184, 204, 209, 221, 233, 239, 256, 259, 314, 344, 354, 368, 434, 466, 503, 515, 517, 546, 554, 590, 610, 629, 633, 664, 684, 687, 693, 705]}, "(0, ζ, 0)": {"ζ = 0": [0, 0, 0, 100, 109, 128, 137, 143, 152, 216, 221, 244, 260, 264, 271, 276, 278, 342, 364, 368, 424, 435, 512, 519, 527, 528, 558, 603, 621, 623, 626, 666, 672, 675, 695, 715], "ζ = 1/4*": [56, 77, 92, 105, 109, 130, 135, 155, 179, 207, 213, 225, 255, 263, 270, 271, 273, 344, 344, 361, 439, 446, 511, 519, 523, 535, 537, 597, 622, 634, 635, 656, 680, 682, 699, 717], "ζ = 1/2": [94, 94, 110, 110, 134, 134, 164, 164, 174, 174, 227, 227, 251, 251, 264, 264, 294, 294, 352, 352, 459, 459, 504, 504, 519, 519, 571, 571, 637, 637, 640, 640, 694, 694, 707, 707]}, "(0, 0, ζ)": {"ζ = 0": [0, 0, 0, 100, 109, 128, 137, 143, 152, 216, 221, 244, 260, 264, 271, 276, 278, 342, 364, 368, 424, 435, 512, 519, 527, 528, 558, 603, 621, 623, 626, 666, 672, 675, 695, 715], "ζ = 1/4*": [49, 61, 105, 105, 116, 140, 148, 156, 159, 209, 214, 234, 248, 253, 269, 278, 283, 328, 364, 367, 437, 450, 508, 512, 522, 540, 555, 594, 616, 625, 636, 655, 674, 675, 699, 716], "ζ = 1/2": [83, 83, 108, 108, 152, 152, 179, 179, 194, 194, 202, 202, 227, 227, 280, 280, 299, 299, 365, 365, 465, 465, 487, 487, 544, 544, 566, 566, 624, 624, 644, 644, 674, 674, 709, 709]}}, "density_of_states": {"bin_width_cm-1": 40, "percent_of_modes": [0, 3, 8, 9, 6, 8, 9, 5, 3, 4, 1, 5, 6, 7, 4, 6, 8, 8]}, "mean_frequency_cm-1": 377, "mean_frequency_by_element_cm-1": {"In": 168, "Ir": 202, "O": 473}, "debye_temperature_of_the_mean_frequency_K": 723, "widest_gap_cm-1": 45, "branch_groups": [{"branches": 20, "range_cm-1": [0, 379], "kinetic_energy_percent": {"O": 43, "In": 29, "Ir": 28}}, {"branches": 2, "range_cm-1": [424, 472], "kinetic_energy_percent": {"O": 96}}, {"branches": 6, "range_cm-1": [487, 604], "kinetic_energy_percent": {"O": 95}}, {"branches": 8, "range_cm-1": [610, 719], "kinetic_energy_percent": {"O": 97}}], "zero_point_energy_meV_per_atom": 70.1, "vibrational_free_energy_meV_per_atom": {"50 K": 70, "100 K": 69, "200 K": 60, "298 K": 44, "600 K": -39, "1000 K": -205}, "vibrational_entropy_J_per_K_mol_atoms": {"50 K": 1.2, "100 K": 4.6, "200 K": 12.1, "298 K": 18.7, "600 K": 33.4, "1000 K": 45.5}, "isochoric_heat_capacity_J_per_K_mol_atoms": {"50 K": 2.8, "100 K": 7.5, "200 K": 14.4, "298 K": 18.5, "600 K": 22.9, "1000 K": 24.2}, "isochoric_specific_heat_at_298_K_J_per_g_K": 0.3, "mean_on_site_force_constant_N_per_m": {"In": 253, "Ir": 643, "O": 240}, "rms_displacement_along_one_axis_at_298_K_Å": {"In": 0.068, "Ir": 0.049, "O": 0.074}, "rms_displacement_along_one_axis_at_0_K_Å": {"In": 0.033, "Ir": 0.024, "O": 0.053}, "rms_displacement_by_axis_at_298_K_Å": {"In": {"a": 0.073, "b": 0.071, "c": 0.065}, "Ir": {"a": 0.051, "b": 0.049, "c": 0.047}, "O": {"a": 0.076, "b": 0.079, "c": 0.073}}}, "ground_state": {"method": "r²SCAN", "program": "dft", "energy_above_hull_meV_per_atom": 24, "magnetic_order": "antiferromagnetic"}, "notes_on_the_results": {"notes": ["The zone's boundary is listed only where a wave doubles the cell. The softest mode there has 59% of its kinetic energy on In and 33% on Ir. In moves furthest.", "It's calculated as a metal, without LO–TO splitting, so if the real crystal has a gap, the top of each band of modes may be too low.", "The forces are those of its calculated antiferromagnetic order at 0 K.", "The remaining notes are on the crystal's structure and ground state.", "By the formula's charges, its Ir has four 5d electrons, and in an octahedron spin–orbit coupling usually leaves such an ion with no moment (J = 0). So the real crystal may well have no moments on Ir, and no order of them. In our tests K₂OsBr₆ and Ba₂YIrO₆ kept their moments even with the coupling, though both are really non-magnetic (Warzanowski et al., doi:10.1103/PhysRevB.108.125120, 2023; and Hammerath et al., arXiv:1707.06027, 2017)."]}, "run_times": {"this_property": ["r²SCAN single point, 91 runs (spin-polarised): from 34 s (24 atoms, 240 k-points) to 2.2 min (48 atoms, 120 k-points) on 16 vCPUs (AMD EPYC), summing to 2.1 h.", "phonopy, phonon spectrum and thermal properties from given force constants (12 atoms): 2 s on 4 vCPUs (AMD EPYC).", "phonopy, phonon density of states from given force constants (12 atoms): 2 s on 4 vCPUs (AMD EPYC).", "phonopy, phonon dispersion from given force constants (12 atoms): 2 s on 4 vCPUs (AMD EPYC).", "Together these used 33 vCPU-hours."]}}